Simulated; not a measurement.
{"formula": "RbNaNpCl5", "space_group": "C2/c", "property": "relaxed structure and formation energy", "method": {"name": "r²SCAN+U (U = 1 eV on Np)", "program": "dft", "known_error": "On 18 oxides and halides of Np and Pu in our tests, each left out of the fit of its elements' energies, it missed measured formation enthalpies by 0.04 eV per atom on average, but, partly against estimated enthalpies, it put some halides 0.05 to 0.27 too low."}, "notes": ["A learned potential took the relaxation's first steps, and DFT finished it. No distortion of lower symmetry was looked for, except any that an order of spins or orbitals brings, so the crystal may be unstable against one.", "The values with spin–orbit coupling rest on a further run, with no atom moved and the spins started along c. All the others leave it out.", "The hull is built from a list of measured and predicted phases of these elements, in the same method. Most of those were relaxed by a learned potential and then loosely by DFT, which in a few left the potential's cell as it was.", "The energies of the metals with a U, and of O₂, F₂ and Cl₂, each have a shift that is fitted to measured formation enthalpies.", "In our tests on halides, partly against estimated enthalpies, the method favoured trivalent Np too much, by up to 0.25 eV per atom, which bears on the energy above the hull.", "A label such as Cl1 counts that element's sites, in the structure's order.", "The formation energy is relative to bcc Rb, bcc Na, Np's fitted energy and Cl₂'s fitted energy.", "Our list of phases has no other structure of this formula, so none was compared.", "The moments on neptunium are the spins alone, without the orbital moment, which opposes the spin and is usually as large or larger. The real moments on neptunium, and their order, may be quite different, or they may vanish.", "Neptunium has no stable isotope, so this crystal is radioactive.", "The formation energy isn't corrected for spin–orbit coupling.", "In our tests on NpO₂ and PuO₂, the gap in r²SCAN+U was 0.9 to 1.4 eV too narrow (against the measured gaps in McCleskey et al., J. Appl. Phys. 113, 013515, 2013).", "With spin–orbit coupling a gap in r²SCAN+U is usually too narrow, so it needn't be nearer the real one than the gap without.", "r²SCAN+U can choose the wrong magnetic order, or give one to a crystal that really has none."], "caution": "Some of these results are doubtful; see the notes after them.", "structure": {"cell": {"a": 8.976, "b": 12.877, "c": 10.189, "beta": 111}, "sites": [["Rb", "4e", 0, 0.3467, 0.25], ["Na", "4e", 0, 0.6812, 0.25], ["Np", "4a", 0, 0, 0], ["Cl", "4e", 0, 0.0865, 0.25], ["Cl", "8f", 0.1128, 0.193, 0.6023], ["Cl", "8f", 0.1875, 0.4467, 0.9468]], "relaxed_in": "r²SCAN+U (U = 1 eV on Np)", "before_relaxation": {"source": "a calculated one from the Alexandria database", "space_group": "C2/c", "cell": {"a": 9.241, "b": 12.966, "c": 10.369, "beta": 113.08}, "sites": [["Rb", "4e", 0, 0.3401, 0.25], ["Na", "4e", 0, 0.687, 0.25], ["Np", "4a", 0, 0, 0], ["Cl", "4e", 0, 0.0762, 0.25], ["Cl", "8f", 0.1072, 0.1936, 0.5959], ["Cl", "8f", 0.1939, 0.448, 0.9354]]}}, "values": {"formation_energy_eV_per_atom": -2.263, "energy_above_hull_meV_per_atom": 71, "band_gap_eV": 2.73, "gap_is_direct": true, "least_direct_gap_eV": 2.73, "density_g_per_cm3": 3.16, "volume_Å3_per_atom": 34.36, "magnetic_order": "ferromagnetic", "kind_of_order_is_decided_in_this_method": false, "net_moment_μB_per_formula_unit": 4.0, "band_gap_with_spin_orbit_eV": 2.57, "dimensions_of_bonding": 3, "is_polar": false, "nearest_neighbours_Å": {"Na–Cl": 2.65, "Np–Cl": 2.74, "Rb–Cl": 3.29}, "neighbours": {"Rb": "7 Cl (5 at 3.29 to 3.39 and 2 at 3.90 Å) [2 more Cl at 4.21 Å]", "Na": "4 Cl (2 at 2.65 and 2 at 2.67 Å) [NaCl₄ tetrahedron, angles 103 to 122°]", "Np": "6 Cl (2 at 2.74, 2 at 2.75 and 2 at 2.78 Å) [NpCl₆ octahedron, angles 82 to 98°]", "Cl1": "2 Np at 2.78 Å (133° apart) and 1 Rb at 3.35 Å", "Cl2": "1 Na at 2.65 Å, 1 Np at 2.74 Å and 2 Rb at 3.29 and 3.90 Å", "Cl3": "1 Na at 2.67 Å, 1 Np at 2.75 Å and 1 Rb at 3.39 Å"}, "lowest_mixture_of_other_formulas": [{"formula": "Rb2NpCl5", "space_group": "Pnma", "share_of_atoms": 0.5, "formation_energy_eV_per_atom": -2.394, "structure_is_by_analogy": true}, {"formula": "NaCl", "space_group": "Fm-3m", "share_of_atoms": 0.25, "formation_energy_eV_per_atom": -2.086, "structure_is_from": "the Materials Project"}, {"formula": "NpCl3", "space_group": "P6_3/m", "share_of_atoms": 0.25, "formation_energy_eV_per_atom": -2.461, "structure_is_from": "the Materials Project"}], "energy_above_that_mixture_meV_per_atom": 71}, "notes_on_the_results": {"notes": ["Through its 4 Cl, Na shares corners with 4 Np. Through its 6 Cl, Np shares corners with 4 Na and 2 Np (Np–Cl–Np 133°). That count leaves out Rb.", "The magnetic order is undecided, since the lowest states are too close to rank with confidence.", "Occupations of the f shells' natural orbitals, out of 1 for each spin, with U = 1 eV on Np: Np, majority 1.00 × 4, 0.04 × 2, 0.01 and minority 0.04 × 2, 0.03, 0.01 × 3, 0.00. These 5f orbitals are found without spin–orbit coupling, which would mix them, so the real states are combinations of them.", "The electrons with a U may settle in several states, and this is the lowest that a search found in this cell.", "The band gap is direct, at Γ. Both edges of the gap belong to the majority spin. The conduction bands are as low at the zone-boundary point k = (0, 1, 0), to within 0.01 eV. Here k is in the reciprocal axes of the conventional cell."]}, "run_times": {"relaxation_and_ground_state": ["The learned potential PET-OMat, first guess at the structure, which DFT may not use (16 atoms): 7 s on 4 vCPUs (AMD EPYC).", "r²SCAN+U single point, 9 runs (spin-polarised): from 45 s (16 atoms, 12 k-points, light settings) to 14 min (16 atoms, 3×3×3 k-mesh) on 4 vCPUs (Intel Xeon), summing to 25 min.", "r²SCAN+U single point, 6 runs (spin-polarised): from 21 s (32 atoms, 9 k-points, light settings) to 6.6 min (32 atoms, 40 k-points) on 16 vCPUs, summing to 14 min.", "r²SCAN+U search for the lowest filling of the orbitals, 2 runs (16 atoms, 9 k-points, spin-polarised, light settings): 68 s to 5.5 min each on 4 vCPUs (Intel Xeon).", "r²SCAN+U relaxation (16 atoms, 3×3×3 k-mesh, spin-polarised, 9 steps): 4.7 min on 16 vCPUs (Intel Xeon).", "r²SCAN+U single point with band energies, 3 runs (16 atoms, spin-polarised): from 30 s (12 k-points, bands at 15 k-points) to 1.9 min (96 k-points, bands at 28 k-points) on 16 vCPUs (Intel Xeon), summing to 4.0 min.", "r²SCAN+U+SOC single point with band energies, 2 runs (16 atoms, 12 k-points): 3.1 min (bands at 15 k-points) and 10 min (with a search for the band edges over many further k-points) on 16 vCPUs.", "Together these used 12 vCPU-hours."]}}